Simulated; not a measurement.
{"formula": "K2LaP2S7", "space_group": "P2_1/c", "property": "spin–orbit splittings at the band edges", "method": {"name": "r²SCAN with spin–orbit coupling", "program": "dft", "known_error": "In our tests on 11 semiconductors with no atom heavier than tellurium, r²SCAN's split-off energies were typically 5% under the measured ones (in Carrier and Wei, arXiv:cond-mat/0403409), while its gaps are usually too narrow, and its spin splittings have had only one test against measurement (Sakano et al., arXiv:1205.3005)."}, "notes": ["The bands, and so the gap, were made self-consistent with spin–orbit coupling, with no atom moved.", "The crystal has an inversion, which with time reversal keeps every level twofold, so no band's spins are split.", "Coordinates of k are in the reciprocal axes of the conventional cell.", "The remaining notes are on the crystal's structure and ground state.", "The gap in r²SCAN+rVV10 is typically 20 to 30% too narrow, by our tests."], "caution": "The crystal's structure or ground state is in some doubt; see the notes after the results.", "values": {"r²SCAN_gap_without_the_coupling_eV": 2.66, "r²SCAN_gap_with_the_coupling_eV": 2.66, "valence_top_at": "near k = (0.42, 0, −0.5)", "conduction_bottom_at": "near k = (0.44, 0.01, −0.27)", "valence_spin_splitting_meV": 0, "valence_spin_splitting_coefficient_α_eV_Å": 0, "conduction_spin_splitting_meV": 0, "conduction_spin_splitting_coefficient_α_eV_Å": 0}, "structure": {"cell": {"a": 8.993, "b": 6.819, "c": 20.875, "beta": 107.3}, "sites": [["K", "4e", 0.1576, 0.0326, 0.3093], ["K", "4e", 0.252, 0.5098, 0.4918], ["La", "4e", 0.3385, 0.0235, 0.6507], ["P", "4e", 0.0429, 0.0103, 0.4557], ["P", "4e", 0.4253, 0.5176, 0.3324], ["S", "4e", 0.0359, 0.2352, 0.5992], ["S", "4e", 0.0634, 0.749, 0.0963], ["S", "4e", 0.2103, 0.0066, 0.7634], ["S", "4e", 0.2745, 0.0319, 0.4945], ["S", "4e", 0.4118, 0.0667, 0.2177], ["S", "4e", 0.4295, 0.75, 0.3935], ["S", "4e", 0.472, 0.2233, 0.8922]], "relaxed_in": "r²SCAN+rVV10", "starting_structure": "a measured one from the Crystallography Open Database"}, "ground_state": {"method": "r²SCAN+rVV10", "program": "dft", "energy_above_hull_meV_per_atom": 0, "magnetic_order": "none"}, "notes_on_the_results": {"notes": ["Without the coupling, neither edge is a threefold level that lies clear of the other bands, so no split-off energy is given.", "The remaining notes are on the crystal's structure and ground state.", "Learned potentials relaxed some other structures of this formula and put them higher, and DFT didn't calculate them, so one may still be lower."]}, "run_times": {"this_property": ["r²SCAN single point, 2 runs (48 atoms): 11 s (8 k-points) and 21 s (40 k-points) on 16 vCPUs (AMD EPYC).", "r²SCAN single point with band energies, 3 runs (48 atoms, 8 k-points): from 26 s (bands at 31 k-points) to 75 s (bands at 90 k-points) on 16 vCPUs (AMD EPYC), summing to 2.4 min.", "r²SCAN+SOC single point with band energies (48 atoms, 8 k-points, with a search for the band edges over many further k-points): 60 s on 16 vCPUs (AMD EPYC).", "Together these used 62 vCPU-minutes."]}}